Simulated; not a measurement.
{"formula": "Tl2Gd3Cu5S8", "space_group": "Cm", "property": "Mössbauer parameters", "of": {"nucleus": "155Gd"}, "method": {"name": "r²SCAN", "program": "dft", "known_error": "In our tests its isomer shifts missed 17 measured ones by 0.02 mm/s on average, of a range of 0.7."}, "notes": ["The parameters are for atoms at rest. Velocities are for the γ ray of 86.5 keV. The coupling is eQVzz, for the ground level's tabulated quadrupole moment Q of +1270 mb (Stone, IAEA, INDC(NDS)-0833, 2021). A site's number counts its element's sites in the structure's order.", "The isomer shift is against a source in SmPd₃, from the density at the nucleus by a straight line that is fitted to the measured shifts of 17 sites. Thirteen of those sites are in closely related silicides, and none is in an oxide. In our tests on three metals, Vzz was 0.4 to 1.6 times the measured one.", "Spin–orbit coupling is left out, which can move the gradients at and beside Tl and Gd. In our tests it moved some heavy elements' by next to nothing, and Bi's in Bi₂Se₃ by over half.", "The gradients are those of the magnetic state, whose order, uneven filling of the orbitals or slight distortion can give a site a gradient or an asymmetry that the structure's symmetry forbids.", "The remaining notes are on the crystal's structure and ground state.", "The gap in r²SCAN is typically 20 to 30% too narrow, by our tests.", "r²SCAN can choose the wrong magnetic order, or give one to a crystal that really has none."], "caution": "The crystal's structure or ground state is in some doubt; see the notes after the results.", "values": {"sites": {"Gd1": {"isomer_shift_mm_per_s": 0.54, "quadrupole_coupling_mm_per_s": -2.09, "Vzz_1e21_V_per_m2": -4.74, "asymmetry": 0.61, "Vzz_axis": "towards a neighbouring S"}, "Gd2": {"isomer_shift_mm_per_s": 0.54, "quadrupole_coupling_mm_per_s": -1.63, "Vzz_1e21_V_per_m2": -3.71, "asymmetry": 0.21, "Vzz_axis": "towards a neighbouring S"}, "Gd3": {"isomer_shift_mm_per_s": 0.53, "quadrupole_coupling_mm_per_s": -1.68, "Vzz_1e21_V_per_m2": -3.82, "asymmetry": 0.63, "Vzz_axis": "along c (towards a neighbouring S)"}}, "mean_isomer_shift_mm_per_s": 0.54}, "structure": {"cell": {"a": 13.824, "b": 3.942, "c": 14.747, "beta": 111.53}, "sites": [["Tl", "2a", 0, 0, 0], ["Tl", "2a", 0.3673, 0, 0.5791], ["Gd", "2a", 0.0288, 0, 0.3997], ["Gd", "2a", 0.1921, 0, 0.7775], ["Gd", "2a", 0.324, 0, 0.1673], ["Cu", "2a", 0.5772, 0, 0.2429], ["Cu", "2a", 0.6525, 0, 0.5842], ["Cu", "2a", 0.7169, 0, 0.9568], ["Cu", "2a", 0.7761, 0, 0.3258], ["Cu", "2a", 0.9761, 0, 0.7918], ["S", "2a", 0.0599, 0, 0.5895], ["S", "2a", 0.3057, 0, 0.9772], ["S", "2a", 0.3738, 0, 0.3657], ["S", "2a", 0.5653, 0, 0.8221], ["S", "2a", 0.6717, 0, 0.4221], ["S", "2a", 0.6825, 0, 0.1492], ["S", "2a", 0.8012, 0, 0.7302], ["S", "2a", 0.9797, 0, 0.2003]], "relaxed_in": "r²SCAN", "starting_structure": "a guess, made by putting other elements into another crystal's structure, and relaxing or resizing it with learned potentials"}, "ground_state": {"method": "r²SCAN", "program": "dft", "energy_above_hull_meV_per_atom": 4, "magnetic_order": "antiferromagnetic", "kind_of_order_is_decided_in_this_method": false}, "notes_on_the_results": {"notes": ["No hyperfine field is given, since in our tests at Eu and Gd its contact part was 3 to 8 times the whole measured field.", "The remaining notes are on the crystal's structure and ground state.", "The magnetic order is undecided, since the lowest states are too close to rank with confidence.", "The gap depends on the order: in r²SCAN and on the same k-points, another state, with a net moment of 7.0 μB per formula unit, has a gap that is 0.17 eV narrower."]}, "run_times": {"this_property": ["r²SCAN single point with electric field gradients (36 atoms, 72 k-points, spin-polarised): 6.7 min on 16 vCPUs (Intel Xeon)."]}}